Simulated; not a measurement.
{"formula": "K2SnSb2Se6", "space_group": "P-3", "property": "Mössbauer parameters", "of": {"nucleus": "121Sb"}, "method": {"name": "r²SCAN+rVV10", "program": "dft", "known_error": "In our tests its isomer shifts missed 16 measured ones by 0.5 mm/s on average, and its quadrupole couplings missed 83 measured ones of various elements, three of them Sb's, by 10% in the median."}, "notes": ["The parameters are for atoms at rest. Velocities are for the γ ray of 37.13 keV. The coupling is eQVzz, for the ground level's tabulated quadrupole moment Q of −543 mb (Stone, IAEA, INDC(NDS)-0833, 2021).", "The isomer shift is against InSb, from the density at the nucleus by a straight line that is fitted to the measured shifts of 16 sites. In our tests that line put InSb itself at +0.47 mm/s, and not at zero. How well it ranks similar crystals hasn't been tested.", "Spin–orbit coupling is left out, which can move the gradients at and beside Sn and Sb. In our tests it moved some heavy elements' by next to nothing, and Bi's in Bi₂Se₃ by over half.", "The remaining notes are on the crystal's structure and ground state.", "Without spin–orbit coupling, a narrow gap in r²SCAN+rVV10 of a compound of Sb, Te, Hg or Tl can be too wide as well as too narrow."], "values": {"sites": {"Sb": {"isomer_shift_mm_per_s": -4.11, "quadrupole_coupling_mm_per_s": 10.23, "Vzz_1e21_V_per_m2": -23.3, "asymmetry": 0, "Vzz_axis": "along c"}}}, "structure": {"cell": {"a": 7.176, "c": 7.472}, "sites": [["K", "2d", "1/3", "2/3", 0.429], ["Sn", "1a", 0, 0, 0], ["Sb", "2d", "1/3", "2/3", 0.962], ["Se", "6g", 0.0807, 0.3283, 0.7748]], "relaxed_in": "r²SCAN+rVV10", "starting_structure": "a calculated one, made by putting other elements into a structure from the Materials Project or the Crystallography Open Database and relaxing it with the learned potential PET-OMat"}, "ground_state": {"method": "r²SCAN+rVV10", "program": "dft", "energy_above_hull_meV_per_atom": 8, "magnetic_order": "none"}, "notes_on_the_results": {"notes": ["By Löwdin's projections, Sb's valence shell holds 1.80 s and 2.65 p electrons, of which the p orbital along the axis of Vzz holds 1.06 electrons, and the two across it 0.79 each on average. These counts move charge from anions to cations, so they compare only between sites with like neighbours, and to about 0.03 electron. In our tests such counts followed large changes of a gradient, but not always those of about 10%. In a few test crystals an s electron was worth about −19 mm/s of shift, and a p electron +1."]}, "run_times": {"this_property": ["r²SCAN+rVV10 single point with electric field gradients (11 atoms, 135 k-points): 33 s on 4 vCPUs (Intel Xeon).", "r²SCAN+rVV10 single point (11 atoms, 135 k-points): 47 s on 4 vCPUs (Intel Xeon).", "Together these used 5.3 vCPU-minutes."]}}